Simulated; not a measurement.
{"formula": "BiOF", "space_group": "Pbcm", "property": "refractive index and optical absorption", "method": {"name": "r²SCAN with spin–orbit coupling, by independent particles, with the shift that would give HSE06's gap without the coupling, and without excitons, local fields or phonons", "program": "dft", "known_error": "In our tests it missed 15 measured gaps of compounds of Tl, Pb or Bi by 0.4 eV on average, mostly too low, and eight refractive indices were 4% too high."}, "notes": ["Each transition is smeared by 0.1 eV, which limits how well an onset is placed.", "The remaining notes are on the crystal's structure and ground state.", "With spin–orbit coupling a gap in r²SCAN is usually too narrow, so it needn't be nearer the real one than the gap without."], "values": {"refractive_index_at_long_wavelengths": 2.16, "electronic_permittivity": 4.67, "refractive_index_at_589_nm": 2.23, "refractive_index_at_589_nm_by_polarisation": {"along a": 2.14, "along b": 2.28, "along c": 2.26}, "birefringence_at_long_wavelengths": 0.119, "birefringence_at_589_nm": 0.133, "abbe_number": 24, "onset_of_direct_absorption_at_1_per_μm_eV": 4.47, "onset_above_band_gap_eV": 0.52, "onset_of_direct_absorption_at_10_per_μm_eV": 5.08, "direct_absorption_at_589_nm_per_μm": 0, "efficiency_of_an_ideal_solar_cell_0.5_μm_thick_by_direct_absorption_percent": 0.0}, "measured": ["Measured on BiOF (zavaritskite, P4/nmm): refractive index 2.213 (at 589 nm).", "Measured on BiOF (zavaritskite, P4/nmm): refractive index 2.213 (at 589 nm, in the basal plane)."], "structure": {"cell": {"a": 6.221, "b": 5.353, "c": 5.312}, "sites": [["Bi", "4d", 0.2064, 0.0156, 0.25], ["O", "4c", 0.9963, 0.25, 0], ["F", "4d", 0.3505, 0.4518, 0.25]], "relaxed_in": "r²SCAN", "starting_structure": "a calculated one from the Materials Project"}, "ground_state": {"method": "r²SCAN", "program": "dft", "energy_above_hull_meV_per_atom": 0, "magnetic_order": "none"}, "notes_on_the_results": {"notes": ["Every transition is moved up by 0.74 eV, which without the coupling would make the least direct gap 4.41 eV, as in HSE06. The coupling narrows r²SCAN's least direct gap by 0.46 eV, to 3.21 eV, which the shift makes 3.95 eV. It narrows r²SCAN's band gap by 0.46 eV, and the same change turns the 4.41 eV in HSE06 into 3.95 eV.", "Direct absorption that is under 1 per μm, but can still matter in a thick piece, begins at the least direct gap of 3.95 eV.", "Some polarisation reaches 1 per μm at 4.18 eV, and at 4.86 eV all of them do, a spread of 0.68 eV. By axis, it is first reached at 4.18 eV along a, 4.85 eV along b and 4.86 eV along c.", "Up to 11 eV, the mean ε₂, smoothed by 0.1 eV, has peaks of 11 at 5.6 eV, 6.4 at 7.7 eV and 7.9 at 9.0 eV.", "Without the coupling, by the same functional and shift, absorption would reach 1 per μm at 5.00 eV, which is 0.59 eV above its band gap of 4.41 eV; the spread between polarisations would be 0.91 eV; the index at 589 nm would be 2.17; the Abbe number would be 29.1; a film's efficiency would be 0.0%.", "The remaining notes are on the crystal's structure and ground state.", "The crystal's relaxation began in space group P2_1/c with 12 atoms in the primitive cell, and ended within 0.03 Å of the higher symmetry of space group Pbcm.", "Without spin–orbit coupling, a wide gap in r²SCAN of an oxide of Bi is typically within about 10% of the measured edge of absorption."]}, "run_times": {"this_property": ["r²SCAN single point, 2 runs (12 atoms): 7 s (54 k-points) and 29 s (200 k-points) on 4 vCPUs.", "HSE06 single point with band energies (12 atoms, 36 k-points, bands at 5 k-points): 21 s on 16 vCPUs (Intel Xeon).", "r²SCAN+SOC single point with band energies (12 atoms, 54 k-points, with a search for the band edges over many further k-points): 9 s on 16 vCPUs (AMD EPYC).", "r²SCAN+SOC single point with independent-particle optics (12 atoms, 90 k-points, 2,430-point k-mesh for the optics, 188 bands): 5.1 min on 16 vCPUs (AMD EPYC).", "r²SCAN single point with independent-particle optics (12 atoms, 90 k-points, 2,430-point k-mesh for the optics, 94 bands): 61 s on 16 vCPUs (Intel Xeon).", "r²SCAN single point with independent-particle optics (12 atoms, 96 k-points, 48-point k-mesh for the optics, 94 bands, k·p interpolation between the k-points): 51 s on 4 vCPUs (Intel Xeon).", "Together these used 1.9 vCPU-hours."]}}